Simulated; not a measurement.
{"formula": "CaSi7N10", "space_group": "Pc", "property": "dielectric response", "method": {"name": "r²SCAN perturbation theory, at 0 K", "program": "dft", "known_error": "In our tests against measurements, in r²SCAN, electronic permittivities of main-group and closed-shell compounds were typically 4% too high (65 crystals), and static ones under 20 were 4% off (85, mostly measured at room temperature)."}, "notes": ["The indices and the reflectance, at normal incidence, hold well below the gap and above the vibrations, and the polarisability is by Clausius and Mossotti's relation. A single permittivity is a mean over directions, and the single index and the reflectance follow from the mean electronic permittivity. The principal indices are listed lowest first, and the birefringence is their spread.", "Tensors have x along a and y in the plane of a and b, and a Born tensor is that of the atom at its site's listed position, with a row for each direction of the field. An element's sites are numbered in the structure's order.", "The listed frequencies are harmonic, at Γ and transverse, with each degenerate set given once. Stability away from Γ wasn't calculated.", "The static permittivity is for a cell that keeps its shape, so it leaves out any part from a piezoelectric strain.", "The remaining notes are on the crystal's structure and ground state.", "The gap in r²SCAN is typically 20 to 30% too narrow, by our tests."], "structure": {"cell": {"a": 6.811, "b": 6.754, "c": 9.602, "beta": 105.55}, "sites": [["Ca", "2a", -0.0026, 0.0087, -0.0032], ["Si", "2a", 0.0594, 0.3735, 0.3113], ["Si", "2a", 0.246, 0.369, 0.63], ["Si", "2a", 0.3701, 0.0238, 0.2949], ["Si", "2a", 0.4254, 0.371, 0.9337], ["Si", "2a", 0.5564, 0.0251, 0.6047], ["Si", "2a", 0.6133, 0.3791, 0.238], ["Si", "2a", 0.7995, 0.3963, 0.5471], ["N", "2a", 0.0244, 0.3765, 0.4896], ["N", "2a", 0.1563, 0.1502, 0.288], ["N", "2a", 0.2079, 0.4214, 0.7975], ["N", "2a", 0.3408, 0.1339, 0.6449], ["N", "2a", 0.413, 0.4613, 0.098], ["N", "2a", 0.4565, 0.1182, 0.95], ["N", "2a", 0.5868, 0.1298, 0.2555], ["N", "2a", 0.6231, 0.4979, 0.397], ["N", "2a", 0.7522, 0.1641, 0.5928], ["N", "2a", 0.8312, 0.4229, 0.1831]], "relaxed_in": "r²SCAN", "starting_structure": "a calculated one from the Materials Project"}, "values": {"static_permittivity": 13.2, "electronic_permittivity": 3.87, "ionic_permittivity": 9.28, "refractive_index": 1.97, "principal_refractive_indices": [1.961, 1.963, 1.981], "birefringence": 0.02, "reflectance_below_the_gap": 0.106, "electronic_polarisability_Å3_per_formula_unit": 24.9, "static_permittivity_tensor": [[10.0, 0, -0.9], [0, 8.16, 0], [-0.9, 0, 21.3]], "electronic_permittivity_tensor": [[3.91, 0, -0.03], [0, 3.84, 0], [-0.03, 0, 3.86]], "born_charges_e": [{"site": "Ca", "mean": 2.47, "tensor": [[2.81, 0.07, -0.06], [0.05, 2.21, 0.15], [0.05, 0.14, 2.39]]}, {"site": "Si1", "mean": 3.34, "tensor": [[3.54, -0.23, 0.03], [-0.2, 3.32, -0.29], [0.03, -0.21, 3.17]]}, {"site": "Si2", "mean": 3.23, "tensor": [[3.11, 0.2, 0.19], [0.15, 3.27, 0.23], [0.16, -0.06, 3.31]]}, {"site": "Si3", "mean": 3.07, "tensor": [[3.07, -0.35, -0.26], [-0.38, 3.09, -0.08], [-0.46, -0.14, 3.05]]}, {"site": "Si4", "mean": 3.26, "tensor": [[2.64, 0.24, 0.04], [0.23, 3.69, -0.08], [0.1, -0.05, 3.46]]}, {"site": "Si5", "mean": 3.15, "tensor": [[3.22, 0.55, -0.42], [0.52, 3.17, -0.05], [-0.52, 0.04, 3.05]]}, {"site": "Si6", "mean": 3.19, "tensor": [[3.15, 0.27, -0.2], [0.14, 3.1, -0.16], [-0.01, 0.18, 3.31]]}, {"site": "Si7", "mean": 3.35, "tensor": [[3.5, 0.06, 0.01], [-0.13, 3.36, 0.15], [0.03, 0.2, 3.18]]}, {"site": "N1", "mean": -2.56, "tensor": [[-3.07, 0.09, 0.14], [0.07, -1.7, -0.06], [0.1, -0.01, -2.89]]}, {"site": "N2", "mean": -2.49, "tensor": [[-2.71, 0.87, 0.16], [0.97, -2.79, -0.15], [0.25, -0.12, -1.97]]}, {"site": "N3", "mean": -2.48, "tensor": [[-2.37, 0.62, -0.08], [0.64, -2.36, -0.21], [-0.14, -0.12, -2.71]]}, {"site": "N4", "mean": -2.53, "tensor": [[-2.42, 0.4, 0.15], [0.53, -2.93, 0.36], [0.22, 0.37, -2.25]]}, {"site": "N5", "mean": -2.5, "tensor": [[-2.42, 0.61, 0.06], [0.71, -2.26, -0.01], [0.06, -0.2, -2.83]]}, {"site": "N6", "mean": -2.56, "tensor": [[-1.51, 0.06, -0.09], [0.14, -3.23, 0.08], [-0.15, 0.03, -2.94]]}, {"site": "N7", "mean": -2.41, "tensor": [[-2.23, -0.34, 0.31], [-0.45, -2.85, -0.29], [0.33, -0.31, -2.17]]}, {"site": "N8", "mean": -2.49, "tensor": [[-2.41, 0.65, 0.01], [0.75, -2.12, -0.13], [-0.06, -0.22, -2.96]]}, {"site": "N9", "mean": -2.48, "tensor": [[-2.88, -0.71, 0.32], [-0.75, -2.88, 0.24], [0.25, 0.18, -1.69]]}, {"site": "N10", "mean": -2.54, "tensor": [[-3.03, -0.07, -0.29], [-0.12, -2.1, 0.76], [-0.23, 0.71, -2.5]]}], "infrared_active_frequencies_cm-1": [58, 93, 111, 128, 161, 177, 182, 198, 205, 211, 221, 228, 235, 240, 254, 271, 275, 295, 298, 302, 315, 315, 333, 336, 349, 351, 354, 359, 368, 371, 380, 385, 391, 392, 401, 409, 410, 421, 425, 428, 430, 434, 443, 445, 464, 471, 478, 484, 498, 501, 517, 538, 540, 555, 591, 606, 624, 633, 639, 657, 660, 674, 684, 695, 705, 716, 720, 729, 740, 750, 763, 783, 823, 830, 841, 856, 857, 868, 870, 881, 883, 894, 902, 908, 919, 923, 934, 945, 955, 958, 965, 972, 981, 987, 1019, 1020, 1045, 1062, 1087, 1087, 1091, 1113, 1136, 1147, 1173], "permittivity_that_each_adds": [4.68, 0.1, 0.08, 0.83, 0.05, 0.01, 0.23, 0.07, 0.04, 0.02, 0.1, 0.01, 0.0, 0.03, 0.01, 0.01, 0.02, 0.01, 0.02, 0.0, 0.03, 0.03, 0.0, 0.01, 0.0, 0.01, 0.01, 0.01, 0.1, 0.0, 0.12, 0.0, 0.01, 0.02, 0.01, 0.01, 0.01, 0.0, 0.02, 0.01, 0.0, 0.06, 0.1, 0.01, 0.01, 0.03, 0.18, 0.01, 0.04, 0.01, 0.06, 0.0, 0.01, 0.01, 0.04, 0.0, 0.05, 0.02, 0.02, 0.0, 0.09, 0.0, 0.0, 0.01, 0.01, 0.01, 0.03, 0.0, 0.0, 0.0, 0.0, 0.28, 0.01, 0.19, 0.01, 0.25, 0.02, 0.05, 0.07, 0.0, 0.13, 0.05, 0.02, 0.03, 0.05, 0.01, 0.03, 0.26, 0.0, 0.01, 0.06, 0.02, 0.03, 0.0, 0.01, 0.0, 0.0, 0.01, 0.0, 0.01, 0.0, 0.07, 0.04, 0.01, 0.0], "other_optical_frequencies_cm-1": [], "highest_polar_longitudinal_frequency_cm-1": 1208}, "ground_state": {"method": "r²SCAN", "program": "dft", "energy_above_hull_meV_per_atom": 54, "magnetic_order": "none"}, "notes_on_the_results": {"notes": ["Of the 9.28 that the ions add to the mean permittivity, 4.68 comes from the vibration at 58 cm⁻¹ (kinetic energy 85% Ca) and 0.83 from that at 128 cm⁻¹ (74% Ca and 17% N). The polar vibrations' mean frequency, weighted by what each adds and taken over inverse squares, is 79 cm⁻¹.", "The lowest optical vibration's kinetic energy is 85% Ca, and the highest one's 80% N and 20% Si."]}, "run_times": {"this_property": ["r²SCAN DFPT Γ-point phonons, permittivity and Born charges with their ground state (36 atoms, 24 k-points, further k-points of its own for the field's response): 7 s on one H100 GPU."]}}